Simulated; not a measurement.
{"formula": "RuS2", "space_group": "Pa-3", "property": "large polarons", "method": {"name": "r²SCAN, by Fröhlich's model and Feynman's solution of it, from the band masses, the Born charges and the vibrations at Γ", "program": "our DFT code", "known_error": "In our tests on six simple semiconductors and halides, the electrons' coupling lay within 20% of the value that follows from measurements in five (listed by Devreese, arXiv:cond-mat/0004497) and was half of it in CuCl (whose measured phonon we took from memory), and holes, edges of d or f bands and compounds of Pb, Bi or Po weren't tested."}, "notes": ["Masses are in electron masses, at the polar phonons' energy from each band edge, and α is the Fröhlich coupling. The model leaves out short-range forces, which can trap a carrier whatever its α.", "Here k is in the reciprocal vectors of the cell that is given."], "caution": "Some of these results are doubtful; see the notes after them.", "structure": {"cell": {"a": 5.632}, "sites": [["Ru", "4a", 0, 0, 0], ["S", "8c", 0.3879, 0.3879, 0.3879]], "relaxed_in": "r²SCAN", "starting_structure": "a measured one from the Crystallography Open Database"}, "values": {"electron_frohlich_coupling": 0.124, "electron_polaron_binding_meV": 6.1, "electron_polaron_mass_m_e": 0.38, "hole_frohlich_coupling": 0.258, "hole_polaron_binding_meV": 13, "hole_polaron_mass_m_e": 1.6, "mean_longitudinal_polar_phonon_meV": 49}, "ground_state": {"method": "r²SCAN", "program": "our DFT code", "energy_above_hull_meV_per_atom": 0, "magnetic_order": "none"}, "notes_on_the_results": {"notes": ["ε∞ is 14.44 and ε₀ is 17.5, and 1/ε∞ − 1/ε₀, as a mean over directions, is 0.0121. The longitudinal polar modes that screen most lie at about 50 meV.", "Electrons, at Γ: the conductivity mass is 0.37, and α uses ⟨√m⟩² = 0.37. Summed over the polar modes, α is 0.12, and with a mean phonon of 49 meV the length √(ħ/2mω) is 14.5 Å. The polaron is bound by 6.1 meV, and its mass is 0.38.", "Holes, at a point near k = (0.45, 0, 0): the conductivity mass is 1.5, and α uses ⟨√m⟩² = 1.6. Summed over the polar modes, α is 0.26, and with a mean phonon of 49 meV the length √(ħ/2mω) is 6.9 Å. The polaron is bound by 12.7 meV, and its mass is 1.6. With the band's anisotropy, the coupling is taken to add to the polaron's mass as α = 0.29 would in a round band. Another valley at a point near k = (0.44, 0.41, 0), 0.06 eV further from the gap, is left out.", "With so narrow a calculated gap, ε∞ and a light band's mass can be far off, and the polarons' values with them.", "The remaining notes are on the crystal's structure and ground state.", "An estimate puts this formula's other structure higher. It rests on a stored DFT result in ABINIT's r²SCAN, shifted by a fit to the scale of our DFT code's r²SCAN. Only the shift depends on a structure that a learned potential relaxed.", "At its size, the gap in r²SCAN is typically 20 to 40% too narrow, by our tests, and can be under half the real one."]}, "run_times": {"this_property": ["Our DFT code, r²SCAN DFPT Γ-point phonons, permittivity and Born charges with their ground state (12 atoms, 128 k-points, 128-point k-mesh for the density and further k-points of its own for the field's response): 30 s on 16 vCPUs (AMD EPYC).", "Our DFT code, r²SCAN single point with band energies, 6 runs (12 atoms, 128 k-points): from 6 s (bands at 1 k-point) to 16 s (bands at 99 k-points) on 4 vCPUs (AMD EPYC), summing to 57 s.", "Together these used 12 vCPU-minutes."]}}